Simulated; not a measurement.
{"formula": "Ra3CdSi2O8", "space_group": "P-3m1", "property": "electric field gradients and quadrupole couplings", "method": {"name": "r²SCAN", "program": "dft", "known_error": "In our tests on 74 crystals, 83 quadrupole couplings of various elements lay typically 10% from the measured ones, and within 25% four times in five, though small ones can be far off."}, "notes": ["The gradients are for atoms at rest. Vzz is the tensor's principal value of largest size. A coupling is the size of eQVzz/h, for the isotope's tabulated quadrupole moment Q (Stone, IAEA, INDC(NDS)-0833, 2021). A site's number counts its element's sites in the structure's order.", "We haven't compared a gradient at Ra1 and Ra2 with measurement, so the known error doesn't cover it.", "The values leave out spin–orbit coupling.", "The remaining notes are on the crystal's structure and ground state.", "Nearly all the compounds of Ra from which the hull is built are copies of like elements' compounds, so a missing competing phase is likelier than usual.", "The gap in r²SCAN is typically 20 to 30% too narrow, by our tests."], "structure": {"cell": {"a": 5.828, "c": 7.553}, "sites": [["Ra", "1a", 0, 0, 0], ["Ra", "2d", "1/3", "2/3", 0.3249], ["Cd", "1b", 0, 0, 0.5], ["Si", "2d", "1/3", "2/3", 0.7696], ["O", "2d", "1/3", "2/3", 0.9818], ["O", "6i", 0.1809, 0.8191, 0.6893]], "relaxed_in": "r²SCAN", "starting_structure": "a guess, made by putting other elements into another crystal's structure, with its cell estimated from like compounds, by learned potentials and a fit to DFT's volumes"}, "values": {"sites": {"Ra1": {"Vzz_1e21_V_per_m2": -22.6, "asymmetry": 0.0}, "Ra2": {"Vzz_1e21_V_per_m2": 1.75, "asymmetry": 0.0}, "Cd": {"Vzz_1e21_V_per_m2": -2.03, "asymmetry": 0.0}, "Si": {"Vzz_1e21_V_per_m2": -2.48, "asymmetry": 0.0}, "O1": {"Vzz_1e21_V_per_m2": 3.18, "asymmetry": 0.0, "Vzz_axis": "along c (towards a neighbouring Si)", "isotope": "17O", "quadrupole_coupling_size_MHz": 1.97, "highest_NQR_line_MHz": 0.591}, "O2": {"Vzz_1e21_V_per_m2": 6.01, "asymmetry": 0.09, "Vzz_axis": "towards a neighbouring Si", "isotope": "17O", "quadrupole_coupling_size_MHz": 3.72, "highest_NQR_line_MHz": 1.11}}}, "ground_state": {"method": "r²SCAN", "program": "dft", "energy_above_hull_meV_per_atom": 1, "magnetic_order": "none"}, "notes_on_the_results": {"notes": ["By Löwdin's projections, O1's p orbital along the axis of Vzz holds 1.63 electrons, and the two across it 1.74 each on average; O2's p orbital along the axis of Vzz holds 1.64 electrons, and the two across it 1.76 each on average. These counts move charge from anions to cations, so they compare only between sites with like neighbours, and to about 0.03 electron. In our tests an imbalance of under 0.2 electron followed the gradient poorly."]}, "run_times": {"this_property": ["r²SCAN single point with electric field gradients (14 atoms, 240 k-points): 11 s on 4 vCPUs (AMD EPYC).", "r²SCAN single point (14 atoms, 240 k-points): 30 s on 4 vCPUs (Intel Xeon).", "Together these used 2.7 vCPU-minutes."]}}